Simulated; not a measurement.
{"formula": "Mg2SnSiN4", "space_group": "I-42m", "property": "piezoelectric response", "method": {"name": "r²SCAN, from the Berry phases and stresses of strained cells, the Born charges and the vibrations at Γ, at 0 K", "program": "dft", "known_error": "In our tests of r²SCAN on three crystals like wurtzite, d₃₃ was 2 to 20% from the measured one, and a soft crystal's coefficients, or those whose electrons' and atoms' parts largely cancel, can be much further off."}, "notes": ["The coefficients are the independent ones of one domain, in Voigt's notation, with x along a and y in the plane of a and b. e is for a held strain, and d for a free crystal. Both change sign in the inverted crystal.", "The values leave out spin–orbit coupling.", "The remaining notes are on the crystal's structure and ground state.", "The gap in r²SCAN is typically 20 to 30% too narrow, by our tests."], "values": {"largest_longitudinal_e_C_per_m2": 0.75, "largest_longitudinal_d_pC_per_N": 3.0, "largest_shear_d_pC_per_N": 6.0, "size_of_hydrostatic_d_pC_per_N": 0.0, "largest_longitudinal_g_mV_m_per_N": 36.5, "largest_thickness_coupling_k2_percent": 2.1, "largest_shear_thickness_coupling_k2_percent": 4.8, "largest_clamped_film_e31f_C_per_m2": 0.71, "largest_harvesting_figure_GPa": 6.0, "e_C_per_m2": {"e14": -0.71, "e36": -0.52}, "d_pC_per_N": {"d14": -6.0, "d36": -3.6}, "elastic_constants_GPa": {"C11": 228, "C12": 153, "C13": 119, "C33": 244, "C44": 118, "C66": 147}}, "structure": {"cell": {"a": 4.511, "c": 9.482}, "sites": [["Mg", "4d", 0, 0.5, 0.25], ["Sn", "2a", 0, 0, 0], ["Si", "2b", 0, 0, 0.5], ["N", "8i", 0.2196, 0.2196, 0.3866]], "relaxed_in": "r²SCAN", "starting_structure": "a calculated one from the Alexandria database"}, "ground_state": {"method": "r²SCAN", "program": "dft", "energy_above_hull_meV_per_atom": 74, "magnetic_order": "none"}, "notes_on_the_results": {"notes": ["The longitudinal e is largest in size along (x, y, z) = (0.58, 0.58, 0.58), at −0.75 C/m². Of that, +0.66 comes from the electrons with the atoms held, and −1.41 from the atoms' shifts.", "A plate's most nearly longitudinal thickness vibration has a coupling k² of up to 2.1%, with the plate's normal along (x, y, z) = (0.56, 0.56, 0.62). Along it, the static permittivity with the cell held is 8.9, and the stiffness against stretching is 332 GPa. A shear thickness vibration's k² is up to 4.8%, with the normal along the lattice's [110]. Its motion is along (x, y, z) = (0.00, 0.00, 1.00), with an e of 0.71 C/m² in size and a stiffness at zero field of 118 GPa. The static permittivity along that normal is 9.5.", "In a film that its substrate holds in the plane, the transverse coefficient e₃₁,f, which is the charge on its faces for a stretch in the plane, is up to 0.71 C/m² in size, with the film's normal along a. With that normal, e₃₁,f is −0.71 C/m² for a stretch along (x, y, z) = (0.00, 0.71, 0.71), against +0.71 for one across that. Of the −0.71, +0.59 comes from the electrons with the atoms held, and −1.30 from the atoms' shifts. The harvesting figure e₃₁,f²/ε is up to 6.0 GPa, with the normal along a, where the film's relative permittivity is 9.5.", "In size, the largest longitudinal d is 3.0 pC/N, along (x, y, z) = (0.58, 0.58, 0.58). The largest voltage coefficient g of a plate with electrodes on its faces, which is d over the free crystal's permittivity, both along its normal, is 36.5 mV m/N, along (x, y, z) = (0.56, 0.56, 0.61). The largest shear coefficient of any cut is 6.0 pC/N in size, with the field along a, and the shear in the plane normal to the field. The crystal isn't polar, so an equal pressure on all sides gives no polarisation."]}, "run_times": {"this_property": ["r²SCAN DFPT Γ-point phonons, permittivity and Born charges with their ground state (8 atoms, 147 k-points, further k-points of its own for the field's response): 53 s on 4 vCPUs (Intel Xeon Platinum 8259CL).", "r²SCAN single point with Berry-phase polarisation, 5 runs (8 atoms, 6×6×6 k-mesh): 8 to 11 s each on 4 vCPUs (AMD EPYC), summing to 46 s.", "Together these used 6.6 vCPU-minutes."]}}